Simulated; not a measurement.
{"step": "iPr-amd* → CH3CH(CH2)NC(CH3)NCH(CH3)CH3* + H*", "abbreviations": {"iPr-amd": "N,N'-diisopropylacetamidinate, C8H17N2"}, "face": "Co(0001)", "about": "Part of a network of reactions for the thermal atomic layer deposition of Co on itself. The slab was cut from the crystal at rev-vdW-DF2's lattice (a = 2.478, c = 4.003 Å), and is 6.0 Å thick, with its lowest 50% of atoms held. It's a magnet in rev-vdW-DF2, with up to 1.7 μB on an atom, and the learned potentials that proposed its structures take no spin. In rev-vdW-DF2's tests of this slab with Cl, CO and an adatom, a finer k-mesh than the energies' moved an energy of adsorption by up to 0.02 eV (1.2%), a wider cell (where the site was the same) by 0.01 eV (0.7%), and more held layers by 0.02 eV (0.9%), where the percentages are of those energies' mean size. r²SCAN+rVV10 makes the clean slab a stronger magnet than rev-vdW-DF2 does (1.80 μB an atom against 1.67), and can stand apart on it: counted from CH₄ and H₂, it puts a C atom 0.67 eV higher, against at most 0.13 on the pure metals without spin.", "method": "Plane-wave PAW DFT in our DFT code. rev-vdW-DF2 made the structures and vibrations, from starts that learned potentials proposed, and r²SCAN+rVV10, optB88-vdW and RPBE are single points on those structures. optB88-vdW is close kin to rev-vdW-DF2, so their agreement shows little, and RPBE has no dispersion, so it binds large fragments too weakly. A star marks what is adsorbed. Each fragment is alone in its cell on a clean face, where a film that grows is crowded and rough. Energies are electronic, with no zero-point energy unless they say so. The slab is Co100, with its lowest 50 atoms held, in a cell of 1.33 nm² by 22.5 Å, with a dipole correction. Its k-mesh is 2×2 shifted for structures and 2×2 shifted for energies, which are extrapolated from a Gaussian smearing of 0.2 eV. Each energy had a search for lower electronic states. rev-vdW-DF2's also tested for a magnet, and the other methods have spin only where it found one. Wavenumbers are with the slab held still, so by the reduced mass the stretch of a bond to one of its atoms is too low, by up to about half where that atom is much the lighter. Reactants and products are each at their lowest found, and apart, from runs that aren't among those timed here. Atoms count as bonded within 1.22 times the sum of their covalent radii plus 0.1 Å, and hollows of different stacking aren't told apart.", "search": "The learned potential PET-MAD began 18 scans and 40 guesses with the bonds half made, and refined the lowest, which it also tried at 24 other places. Another learned potential climbed from 32 copies of the lowest tops. DFT tried 3 of the lowest paths, and a lower one may exist. Moves between sites and conformers are taken to be faster than the step. One calculator jumped between all these structures, which is the likely cause of any warning on its trajectory's energy.", "known_errors": ["Against 15 barriers of small molecules on Ru, Rh, Ir and NiAl, derived from measurements (three are those of functionals that match molecular beams, one of them RPBE), the mean absolute error was 0.41 eV (46% of the mean size) in rev-vdW-DF2, 0.50 (55%) in r²SCAN+rVV10, 0.35 (39%) in optB88-vdW and 0.16 (18%) in RPBE. On average rev-vdW-DF2 put the 7 from the gas 0.56 eV (77%) too low, the 5 splittings on the surface 0.29 eV (31%) too low and the 3 recombinations 0.28 eV (22%) too high. In rev-vdW-DF2, 29 differences between them of over 0.2 eV (0.87 on average) were 58% off, and 86% had the right sign. So rev-vdW-DF2 missed our pass mark (0.2 eV and 25%, with differences under 50% off and 85% right in sign). RPBE met it. Trends between faces are barely tested. No measured case had a halogen, a precursor or a large ligand, or was on Mo or a silicide.", "A random 162 steps were searched again on PET-MAD alone, about three times as hard and from another seed. In rev-vdW-DF2 its top was over 0.1 eV lower (about 14% of a typical barrier) in 24, and that much higher in 11. Only 10 of the lower ones were converged saddles that lead to the products, and those were at most 0.5 eV lower.", "As a test of the program alone, VASP made r²SCAN+rVV10 single points on the same structures for 1099 steps of smaller fragments without spin. Its barriers differed from our DFT code's by a mean 0.004 eV (0.6% of their mean size), and by at most 0.03."], "outcome": "The top is a saddle that was converged on DFT's forces, with a negative curvature along its mode. DFT relaxations from its two sides gave the structures before and after it. Those could stop at 0.05 eV/Å, so either may be a shelf and no true minimum.", "top_above_the_reactants_eV": {"rev-vdW-DF2": 0.77, "r²SCAN+rVV10": 0.87, "optB88-vdW": 0.94, "RPBE": 1.31, "range": "0.54 eV, 56% of their mean size (0.17 eV without RPBE)"}, "reaction_energy_eV": {"rev-vdW-DF2": -0.18, "r²SCAN+rVV10": -0.29, "optB88-vdW": 0.01, "RPBE": 0.35, "range": "0.64 eV, 308% of their mean size (0.30 eV without RPBE)", "signs": "differ, but only by RPBE's"}, "rates": {"about": "By transition-state theory, at kT/h over the highest in free energy of the top and the two sides, with no tunnelling, diffusion or count of equivalent paths. Where two fragments meet, a constant is per site, and is to be multiplied by both coverages. The adsorbate's atoms vibrate harmonically on a rigid slab, with imaginary modes and those under 50 cm⁻¹ raised to that, which understates the entropy of what is loosely bound.", "°C": [200, 300, 400], "forward": {"rev-vdW-DF2_zero_point_change_to_the_top_eV": -0.19, "rev-vdW-DF2_prefactor_over_the_top_at_300_°C_per_s": "5.5e+11", "log10_rate_constant_per_s": {"rev-vdW-DF2": [5.5, 6.6, 7.4], "r²SCAN+rVV10": [4.4, 5.7, 6.7], "optB88-vdW": [3.7, 5.1, 6.2], "RPBE": [-0.2, 1.9, 3.4], "range": [5.7, 4.7, 4.0], "range_without_RPBE": [1.8, 1.5, 1.2]}}, "backward": {"rev-vdW-DF2_zero_point_change_to_the_top_eV": -0.02, "rev-vdW-DF2_prefactor_over_the_top_at_300_°C_per_s": "1.0e+13", "log10_rate_constant_per_s": {"rev-vdW-DF2": [2.9, 4.7, 6.0], "r²SCAN+rVV10": [0.7, 2.9, 4.5], "optB88-vdW": [3.2, 5.0, 6.2], "RPBE": [2.9, 4.7, 6.0], "range": [2.5, 2.1, 1.7], "range_without_RPBE": [2.5, 2.1, 1.7]}}}, "in_rev-vdW-DF2": {"apart": {"iPr-amd*": "N to 2 Co; H to 1 Co; N to 1 Co", "CH3CH(CH2)NC(CH3)NCH(CH3)CH3*": "C to 2 Co; N to 2 Co (×2); C to 1 Co", "H*": "H to 3 Co"}, "along_the_path": {"before": {"eV_against_the_top_on_the_structures_mesh": -0.66, "parting_C9–H11_Å": 1.12, "bonded": "C to 1 Co; N to 2 Co (×2)"}, "top": {"eV_against_the_top_on_the_structures_mesh": 0.0, "parting_C9–H11_Å": 1.58, "bonded": "C to 1 Co (×2); N to 2 Co (×2); H to 1 Co"}, "after": {"eV_against_the_top_on_the_structures_mesh": -0.43, "parting_C9–H11_Å": 2.53, "bonded": "C to 1 Co; N to 2 Co (×2); C to 2 Co; H to 3 Co"}}, "at_the_top": {"bonds_to_the_slab_Å": {"C5–Co(s)": [2.07], "N6–Co(s)": [2.05, 2.05], "C9–Co(s)": [2.14], "H11–Co(s)": [1.59], "N17–Co(s)": [1.97, 1.98]}, "own_bonds_Å": {"C1–C5": 1.52, "C5–N6": 1.39, "N6–C7": 1.5, "C7–C9": 1.51, "C7–C13": 1.53, "C5–N17": 1.42, "N17–C18": 1.5, "C18–C20": 1.53, "C18–C24": 1.53}, "bader_charge_e": -0.89, "bader_charges_e": {"C1": 0.02, "C5": 0.66, "N6": -1.03, "C7": 0.32, "C9": -0.17, "C13": 0.01, "N17": -1.03, "C18": 0.31, "C20": 0.02, "C24": 0.01}, "work_function_eV": {"clean": 5.22, "with_it": 4.06}, "d_band_centre_of_the_bonded_atoms_when_clean_eV": -1.39, "moment_of_the_cell_μB": {"clean": 165.6, "with_it": 163.86}, "largest_move_of_a_slab_atom_Å": 0.18, "wavenumbers_cm-1": "866i 75 90 95 117 121 150 177 199 209 220 226 245 267 284 306 332 350 382 388 408 466 494 507 581 617 643 714 769 790 859 893 899 923 937 948 978 985 995 1083 1094 1108 1113 1139 1151 1192 1254 1256 1263 1307 1339 1343 1347 1348 1362 1387 1414 1418 1422 1428 1430 1435 1443 1453 1583 2713 2885 2915 2917 2927 2930 2931 2978 2985 2992 2994 3002 3009 3017 3022 3036", "structure_Å": "C1 0.00 0.00 3.03; H2 0.20 1.08 2.97; H3 0.94 -0.52 2.84; H4 -0.32 -0.24 4.06; C5 -1.03 -0.43 2.00; N6 -2.16 0.34 1.77; C7 -2.47 1.42 2.75; H8 -1.85 1.25 3.65; C9 -2.16 2.79 2.21; H10 -2.65 3.59 2.80; H11 -3.26 3.13 1.13; H12 -1.08 3.01 2.21; C13 -3.93 1.27 3.21; H14 -4.63 1.50 2.39; H15 -4.12 1.95 4.05; H16 -4.13 0.24 3.54; N17 -1.04 -1.79 1.59; C18 -1.11 -2.86 2.64; H19 -1.30 -3.79 2.05; C20 -2.32 -2.65 3.54; H21 -2.43 -3.51 4.22; H22 -3.23 -2.55 2.94; H23 -2.20 -1.75 4.16; C24 0.18 -3.12 3.42; H25 0.36 -2.37 4.21; H26 0.11 -4.11 3.90; H27 1.05 -3.13 2.74; Co(s) -0.92 0.46 0.14; Co(s) -3.39 0.28 0.13; Co(s) -2.19 2.61 0.08; Co(s) -2.21 -1.90 0.01; Co(s) 0.26 -1.82 0.09"}}, "notes": ["Whatever has over nine atoms other than H is in a wider cell than the rest. Each energy is taken against its own cell's clean slab."], "doubts": ["Some of these results are doubtful; see the notes after them."], "notes_on_the_results": {"doubts": ["The top changes the cell's moment by -1.7 μB in rev-vdW-DF2, but by +0.4 in r²SCAN+rVV10, so their magnetic states may differ."]}, "run_times": ["a search for a fragment's poses with the learned potential PET-MAD (127 atoms): 1,775 s on 16 vCPUs (Intel Xeon).", "a search for a step's saddles with the learned potential PET-MAD (127 atoms): 1,182 s on 16 vCPUs (AMD EPYC).", "rev-vdW-DF2 search for a saddle and its ends in our DFT code, with the learned potential PET-MAD choosing the steps (127 atoms): 2,601 s on 16 vCPUs (AMD EPYC).", "rev-vdW-DF2 relaxation of a slab in our DFT code (100 atoms): 225 s on 16 vCPUs (AMD EPYC).", "rev-vdW-DF2 single point on a slab in our DFT code, with a search for lower electronic states, 3 runs (100 to 127 atoms): 259 to 348 s each on 16 vCPUs (AMD EPYC).", "r²SCAN+rVV10 single point on a slab in our DFT code, with a search for lower electronic states, 2 runs (100 to 127 atoms): 455 to 724 s each on 16 vCPUs (AMD EPYC).", "optB88-vdW single point on a slab in our DFT code, with a search for lower electronic states, 2 runs (100 to 127 atoms): 285 to 587 s each on 16 vCPUs (AMD EPYC, Intel Xeon).", "RPBE single point on a slab in our DFT code, with a search for lower electronic states, 2 runs (100 to 127 atoms): 281 to 348 s each on 16 vCPUs (AMD EPYC, Intel Xeon).", "searches for saddles and their ends with a learned potential, and not DFT (127 atoms): 21 s on one shared H100.", "rev-vdW-DF2 force constants of an adsorbate by finite differences in our DFT code, 5 runs (127 atoms): 1,476 to 4,543 s each on 16 vCPUs (AMD EPYC, Intel Xeon)."]}